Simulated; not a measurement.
{"material": "amorphous SiO₂/largely crystalline HfO₂ with an oxide layer of 50% Ga and 50% Y", "family": "dipole layers between amorphous silica and largely crystalline hafnia", "design": {"dopant": "Ga", "codopant": "Y", "share": 50}, "added_cations_1e14_per_cm2": {"Ga": 3.63, "Y": 3.63}, "method": "Learned potentials made this structure. NEP89 quenched the two films, and PET-MAD relaxed them, and then, with every mass set to 25 u, melted the middle of the stack at 5000 K, held it at 3200 K for 4.5 ps, cooled it to 1400 K in 9 ps and then to 100 K, and relaxed it. r²SCAN at 500 eV (PAW, Γ point, dipole correction) then relaxed it for up to 12 steps, towards 0.12 eV/Å. Atoms tagged 0 stayed where the potentials put them, and those tagged 2 moved as one body. The undoped stacks' and crystalline oxides' values were calculated beforehand in the DFT code, with the same PAW files. A threshold shift is the vacuum step of a blank, which is the same stack with a layer of HfO₂, less this stack's.", "check_against_measurements": "This method missed its check: for six elements, differences between mean shifts were 0.32 V off, where 0.25 was allowed and predicting no change gives 0.44. That supports a large change's direction, and not its size. The other quantities are unchecked. No measured shift was compared for Ga. Measured with Y alone, in other stacks: −0.14 V for 0.1 nm of its oxide, and −0.22 V for 0.7 nm (Zheng et al., IEEE Transactions on Electron Devices, 2022).", "limits": "There is no silicon channel, gate metal or fixed charge, and the layer was put at the interface by hand. The potentials have no explicit long-range electrostatics. PET-MAD's energies favour large dipoles more than r²SCAN's do, so it probably exaggerates differences between layers. The slab's free faces can set its gap. The melt's height is fixed by an assumed volume for each oxide, which the added thickness mostly repeats.", "note": "This is one small glass. Its step scatters from glass to glass by 0.6 to 1.2 V, depending on the layer, so only the mean of many is a prediction. A state's shares are as the DFT code divides it among the atoms, and another division would give other shares.", "zero_of_the_shifts": "The blank only adds HfO₂ to HfO₂, which should shift nothing, yet its vacuum step lies 0.26 ± 0.05 V from that of the stack with no layer, for an unknown cause. So the zero of these shifts is unsure by about that much, and those from the blank were mostly more negative than the measured ones. This layer's mean shift is negative from the blank and positive from the stack with no layer, so the calculation doesn't show which way it moves a threshold.", "threshold_shift_of_all_cells_V": {"mean": -0.249, "standard_error": 0.071, "cells": 126, "mean_from_the_stack_with_no_layer": 0.009}, "r2SCAN": {"vacuum_step_hafnia_less_silica_eV": 0.077, "slab_gap_eV": 3.314, "highest_filled_state_shares": {"Si": 0.0, "O": 0.94, "Hf": 0.06, "Ga": 0.0, "Y": 0.0}, "lowest_empty_state_shares": {"Si": 0.31, "O": 0.65, "Hf": 0.0, "Ga": 0.02, "Y": 0.02}, "threshold_shift_V": -1.237, "largest_force_left_eV_per_angstrom": 0.083, "dopants": {"Ga": {"effective_coordination_number": 3.96, "oxygen_bond_angstrom": 1.851, "share_of_its_oxygens_on_Si": 0.47, "share_of_its_oxygens_on_Hf": 0.6}, "Y": {"effective_coordination_number": 5.2, "oxygen_bond_angstrom": 2.256, "share_of_its_oxygens_on_Si": 0.59, "share_of_its_oxygens_on_Hf": 0.5}}, "Si_O_Si_bridges": 39, "oxygens_on_one_Si": 17, "O_O_bonds": 0}, "structure_from_the_learned_potentials": {"cell_angstrom": [10.5, 10.5, 29.0], "elements": "Si Si O O Si O Si O Si Si O O O O O O Si O O Si O O Si O O O O O Si O O O O Si O O Si Si O O Si O Si Si O O Si Si O O O O O O Si O O O O O O O Si O O Si O Si Si O O Si O O O O O O Hf O Hf O O O Hf O O O O O O O Hf O O Hf O O O Hf O Hf Hf Hf Hf O Hf O Hf Hf O Hf O O O O O Hf O O Hf Hf O O Hf Hf O O O O O O O O O Hf Hf O O O Hf O Hf Hf O O Ga Y Y Y Ga O O O O Ga O O Ga O O O Y O", "tags": "01010000111000011101111001001111111001100001110001010110001110011110111022211112211121111122122211112122122121122121211221212111121112221121111211111111111111111111", "positions_angstrom": [[4.026, 0.804, 6.029], [9.523, 3.746, 10.513], [7.85, 9.579, 5.183], [6.42, 7.396, 9.735], [6.425, 9.243, 5.941], [7.815, 1.216, 8.397], [9.622, 6.257, 5.858], [5.628, 2.714, 8.676], [6.014, 8.279, 11.05], [1.964, 2.703, 10.649], [9.855, 2.482, 16.861], [0.784, 2.546, 5.338], [5.471, 4.987, 5.389], [0.204, 5.222, 5.158], [9.85, 6.064, 7.477], [4.218, 7.26, 8.194], [7.001, 2.144, 9.447], [2.325, 9.21, 9.028], [6.724, 6.075, 7.45], [5.629, 6.506, 8.65], [10.219, 4.988, 9.73], [3.076, 3.524, 9.728], [6.706, 4.62, 15.343], [9.876, 7.841, 5.511], [8.093, 5.905, 5.349], [4.975, 9.418, 10.756], [2.8, 4.302, 5.277], [1.184, 4.244, 7.351], [3.5, 6.911, 12.031], [6.532, 1.316, 10.766], [1.615, 6.493, 8.538], [2.182, 1.189, 9.835], [5.418, 3.331, 11.8], [4.503, 3.873, 8.995], [5.261, 5.188, 9.626], [3.598, 0.368, 7.563], [8.024, 10.09, 8.307], [2.762, 7.565, 8.96], [0.312, 8.524, 14.515], [4.524, 2.376, 5.873], [1.084, 0.961, 5.641], [5.212, 10.276, 5.557], [9.383, 9.387, 5.753], [8.782, 9.26, 11.326], [6.733, 5.318, 16.77], [6.611, 1.677, 13.455], [1.238, 4.073, 5.739], [2.177, 0.593, 8.351], [4.113, 4.438, 7.53], [0.334, 2.757, 10.434], [6.049, 7.687, 5.542], [3.524, 5.487, 12.75], [2.629, 0.649, 5.161], [8.384, 9.554, 9.765], [5.694, 1.777, 12.111], [6.734, 9.429, 7.543], [9.28, 9.691, 7.358], [1.032, 0.646, 7.229], [8.148, 3.266, 9.78], [2.599, 6.349, 15.474], [3.089, 7.077, 10.482], [10.432, 10.447, 5.06], [4.257, 4.004, 5.973], [9.038, 0.028, 12.243], [2.529, 8.056, 12.653], [10.253, 2.834, 15.345], [10.113, 8.306, 11.383], [0.467, 5.274, 8.371], [7.644, 1.765, 14.676], [7.409, 8.469, 11.85], [2.296, 2.797, 12.169], [6.55, 6.152, 5.856], [5.539, 9.866, 23.128], [8.004, 8.447, 21.786], [2.989, 9.989, 23.241], [6.729, 6.431, 19.549], [3.318, 0.212, 15.174], [0.272, 1.266, 21.204], [3.244, 10.401, 17.091], [0.012, 10.017, 23.284], [9.84, 1.443, 22.931], [5.323, 4.856, 14.533], [0.235, 8.288, 21.203], [8.935, 1.923, 19.3], [9.608, 4.78, 22.799], [1.245, 5.159, 17.386], [8.867, 4.662, 18.282], [6.964, 8.407, 17.661], [3.974, 3.116, 19.454], [1.127, 3.128, 19.375], [3.1, 6.647, 23.169], [8.029, 4.595, 21.614], [5.298, 1.515, 19.067], [0.604, 3.106, 23.078], [8.473, 6.472, 23.259], [6.76, 10.051, 21.558], [4.268, 1.612, 17.321], [3.932, 8.4, 17.3], [5.44, 4.989, 21.201], [0.498, 6.722, 15.562], [5.568, 1.39, 21.323], [5.288, 8.431, 18.959], [4.244, 8.329, 22.68], [1.934, 3.102, 21.552], [2.715, 1.587, 13.87], [2.756, 8.356, 21.265], [1.645, 10.052, 21.635], [9.566, 9.93, 18.286], [4.296, 1.143, 22.932], [0.25, 1.212, 18.974], [1.539, 6.657, 19.44], [9.666, 8.122, 22.836], [0.413, 6.532, 23.14], [6.753, 10.114, 19.59], [2.834, 4.894, 21.325], [6.454, 3.345, 18.985], [5.821, 1.833, 23.94], [5.11, 4.846, 19.191], [9.481, 6.923, 19.168], [8.691, 3.052, 23.64], [6.97, 6.421, 21.742], [0.152, 5.03, 19.05], [8.079, 0.962, 22.21], [1.655, 1.056, 17.509], [4.363, 5.03, 22.834], [2.868, 6.651, 17.623], [9.228, 6.833, 16.344], [3.012, 3.291, 15.064], [5.454, 8.377, 21.033], [3.52, 3.107, 23.003], [1.33, 10.024, 19.598], [0.278, 4.913, 21.141], [7.69, 5.143, 14.116], [5.592, 6.859, 23.116], [2.774, 1.238, 21.411], [1.727, 6.556, 21.571], [8.034, 2.833, 17.869], [3.987, 4.938, 17.458], [6.052, 4.385, 23.62], [1.206, 7.976, 17.176], [7.957, 6.56, 17.843], [5.156, 7.225, 12.072], [0.307, 8.39, 18.92], [6.881, 2.9, 22.7], [4.277, 10.215, 19.01], [9.066, 2.506, 14.199], [0.631, 7.874, 12.807], [6.065, 5.149, 12.425], [2.982, 9.965, 11.359], [10.145, 0.06, 14.046], [7.764, 10.079, 17.953], [6.87, 1.14, 17.633], [0.867, 1.797, 14.84], [8.98, 4.257, 11.928], [7.09, 3.022, 15.685], [9.465, 4.868, 13.552], [1.602, 0.199, 12.841], [10.45, 4.419, 15.081], [3.428, 4.982, 14.594], [8.189, 0.418, 15.31], [4.296, 1.0, 12.427], [0.206, 6.219, 13.467], [2.69, 3.159, 17.471], [4.183, 6.736, 19.217]]}, "structure_after_r2SCAN": {"cell_angstrom": [10.5, 10.5, 29.0], "elements": "Si Si O O Si O Si O Si Si O O O O O O Si O O Si O O Si O O O O O Si O O O O Si O O Si Si O O Si O Si Si O O Si Si O O O O O O Si O O O O O O O Si O O Si O Si Si O O Si O O O O O O Hf O Hf O O O Hf O O O O O O O Hf O O Hf O O O Hf O Hf Hf Hf Hf O Hf O Hf Hf O Hf O O O O O Hf O O Hf Hf O O Hf Hf O O O O O O O O O Hf Hf O O O Hf O Hf Hf O O Ga Y Y Y Ga O O O O Ga O O Ga O O O Y O", "tags": "01010000111000011101111001001111111001100001110001010110001110011110111022211112211121111122122211112122122121122121211221212111121112221121111211111111111111111111", "positions_angstrom": [[4.026, 0.804, 6.029], [9.512, 3.768, 10.484], [7.85, 9.579, 5.183], [6.439, 7.404, 9.706], [6.425, 9.243, 5.941], [7.815, 1.216, 8.397], [9.622, 6.257, 5.858], [5.628, 2.714, 8.676], [6.076, 8.287, 11.032], [1.947, 2.721, 10.622], [9.966, 2.532, 16.771], [0.784, 2.546, 5.338], [5.471, 4.987, 5.389], [0.204, 5.222, 5.158], [9.85, 6.064, 7.477], [4.229, 7.281, 8.151], [7.012, 2.164, 9.428], [2.328, 9.231, 9.002], [6.724, 6.075, 7.45], [5.626, 6.52, 8.636], [10.243, 5.013, 9.741], [3.062, 3.536, 9.698], [6.786, 4.705, 15.273], [9.876, 7.841, 5.511], [8.093, 5.905, 5.349], [5.065, 9.451, 10.754], [2.8, 4.302, 5.277], [1.184, 4.244, 7.351], [3.557, 6.916, 11.978], [6.596, 1.33, 10.755], [1.622, 6.502, 8.516], [2.18, 1.209, 9.821], [5.447, 3.384, 11.648], [4.507, 3.879, 9.002], [5.26, 5.208, 9.607], [3.598, 0.368, 7.563], [8.024, 10.09, 8.307], [2.77, 7.579, 8.926], [0.391, 8.542, 14.402], [4.524, 2.376, 5.873], [1.084, 0.961, 5.641], [5.212, 10.276, 5.557], [9.383, 9.387, 5.753], [8.824, 9.246, 11.294], [6.797, 5.441, 16.683], [6.662, 1.848, 13.397], [1.238, 4.073, 5.739], [2.177, 0.593, 8.351], [4.113, 4.438, 7.53], [0.314, 2.765, 10.402], [6.049, 7.687, 5.542], [3.585, 5.479, 12.66], [2.629, 0.649, 5.161], [8.375, 9.543, 9.753], [5.737, 1.853, 12.055], [6.734, 9.429, 7.543], [9.28, 9.691, 7.358], [1.032, 0.646, 7.229], [8.153, 3.305, 9.716], [2.745, 6.428, 15.341], [3.15, 7.086, 10.428], [10.432, 10.447, 5.06], [4.257, 4.004, 5.973], [9.07, 0.021, 12.2], [2.597, 8.072, 12.587], [10.356, 2.879, 15.255], [10.165, 8.315, 11.298], [0.467, 5.274, 8.371], [7.73, 1.878, 14.591], [7.479, 8.421, 11.83], [2.279, 2.833, 12.138], [6.55, 6.152, 5.856], [5.723, 9.99, 22.984], [8.188, 8.57, 21.642], [3.173, 10.113, 23.097], [6.878, 6.56, 19.409], [3.428, 0.262, 15.086], [0.461, 1.391, 21.06], [3.377, 10.502, 17.01], [0.196, 10.141, 23.14], [10.024, 1.567, 22.788], [5.409, 4.866, 14.435], [0.409, 8.396, 21.05], [9.073, 2.03, 19.234], [9.791, 4.904, 22.655], [1.347, 5.286, 17.231], [9.007, 4.769, 18.153], [7.123, 8.513, 17.515], [4.108, 3.224, 19.347], [1.267, 3.251, 19.218], [3.284, 6.771, 23.025], [8.212, 4.718, 21.471], [5.439, 1.622, 18.948], [0.788, 3.23, 22.934], [8.657, 6.596, 23.115], [6.944, 10.175, 21.414], [4.403, 1.71, 17.206], [4.083, 8.504, 17.181], [5.637, 5.088, 21.063], [0.626, 6.732, 15.465], [5.752, 1.514, 21.179], [5.455, 8.53, 18.827], [4.428, 8.453, 22.536], [2.117, 3.226, 21.408], [2.776, 1.623, 13.817], [2.94, 8.48, 21.122], [1.829, 10.176, 21.491], [9.718, 10.041, 18.152], [4.479, 1.267, 22.788], [0.385, 1.324, 18.857], [1.701, 6.778, 19.289], [9.85, 8.246, 22.692], [0.597, 6.656, 22.996], [6.916, 10.21, 19.446], [3.018, 5.018, 21.181], [6.58, 3.453, 18.858], [6.005, 1.957, 23.796], [5.243, 4.954, 19.07], [9.631, 7.043, 19.007], [8.875, 3.176, 23.496], [7.154, 6.545, 21.598], [0.293, 5.158, 18.912], [8.263, 1.086, 22.066], [1.792, 1.174, 17.388], [4.547, 5.154, 22.69], [3.022, 6.768, 17.492], [9.335, 6.86, 16.174], [3.08, 3.33, 14.987], [5.631, 8.496, 20.893], [3.704, 3.231, 22.859], [1.498, 10.135, 19.448], [0.458, 5.044, 20.996], [7.77, 5.227, 14.054], [5.776, 6.983, 22.972], [2.958, 1.362, 21.267], [1.911, 6.68, 21.427], [8.18, 2.932, 17.802], [4.096, 5.034, 17.339], [6.236, 4.509, 23.476], [1.334, 8.064, 17.029], [8.096, 6.66, 17.708], [5.209, 7.229, 12.033], [0.468, 8.503, 18.788], [7.065, 3.024, 22.557], [4.434, 10.316, 18.901], [9.149, 2.616, 14.109], [0.702, 7.884, 12.708], [6.16, 5.168, 12.341], [3.059, 9.988, 11.327], [10.21, 0.06, 13.984], [7.913, 10.185, 17.815], [7.021, 1.249, 17.518], [0.929, 1.808, 14.752], [8.94, 4.309, 11.878], [7.205, 3.124, 15.625], [9.532, 4.904, 13.491], [1.678, 0.213, 12.78], [10.58, 4.458, 14.991], [3.518, 5.011, 14.508], [8.272, 0.516, 15.193], [4.352, 1.071, 12.378], [0.306, 6.22, 13.353], [2.816, 3.253, 17.377], [4.335, 6.843, 19.087]]}, "run_times": ["melt and quench of 2 cells with the learned potential PET-MAD, 64 runs (164 atoms): 1,965 to 5,488 s each on 4 vCPUs (AMD EPYC, Intel Xeon).", "r²SCAN relaxation, 127 runs (164 atoms): 103 to 983 s each on 16 vCPUs (AMD EPYC, Intel Xeon).", "HSE06 single point, 4 runs (164 atoms): 441 to 606 s each on 16 vCPUs (AMD EPYC)."]}